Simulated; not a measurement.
{"formula": "TiCl3", "space_group": "P6_3/mcm", "property": "magnetic ground state among collinear orders", "method": {"name": "r²SCAN+U+rVV10 (U = 1.4 eV on Ti)", "program": "our DFT code", "known_error": "On oxides and halides with a U in our tests, it told rightly whether a magnet has a net moment or is an antiferromagnet in 158 of 184, missed measured ordered moments by 0.3 μB on average, and gave an order to 10 of 11 that really have none. Its competing phases and elements may have used any of our builds. Put on one zero, their energies agreed within 0.13 meV per atom in nine of ten, but about one magnetic run in fifty ended in another state."}, "notes": ["The moments are spins alone, and a site's is that within a sphere whose radius is about 0.4 of its atom's shortest bond.", "A real form can lie above another if it is made at high pressure or temperature. DFT can also misrank two forms, as r²SCAN puts rutile above anatase, and hcp Co above bcc.", "In our tests on five chlorides and bromides, the gap in r²SCAN with a U was up to 1.5 eV too narrow.", "A U can give moments to a compound with one d electron that really has none, as it does the metal SrVO₃, and VO₂, whose ions really pair."], "caution": "Some of these results are doubtful; see the notes after them.", "structure": {"cell": {"a": 6.196, "c": 5.889}, "sites": [["Ti", "2b", 0, 0, 0], ["Cl", "6g", 0.3112, 0, 0.25]], "relaxed_in": "r²SCAN+U+rVV10 (U = 1.4 eV on Ti)", "starting_structure": "a measured one from the Crystallography Open Database"}, "values": {"magnetic_order": "antiferromagnetic", "kind_of_order_is_decided_in_this_method": true, "net_moment_μB_per_formula_unit": 0.0, "site_moments_μB": {"Ti": [0.73, -0.73]}, "list_of_orders": [{"order": "spins opposed in all of the Ti–Ti pairs at 2.94 Å and 2/3 at 6.20 Å", "energy_meV_per_magnetic_atom": -225}, {"order": "the ground state's order (spins opposed in all of the Ti–Ti pairs at 2.94 Å and none at 6.20 Å)", "energy_meV_per_magnetic_atom": -225}, {"order": "parallel spins", "energy_meV_per_magnetic_atom": 0}]}, "ground_state": {"method": "r²SCAN+U+rVV10", "program": "our DFT code", "energy_above_hull_meV_per_atom": 32}, "repeats": [{"of": "relaxation and ground state", "report": ["VASP relaxed TiCl₃ again in r²SCAN+U+rVV10, from our DFT code's structure and magnetic order, with VASP's own PAW files. Our DFT code's values are in brackets.", "It has space group P6_3/mcm, with a = 6.196 Å (6.196 Å), c = 5.844 Å (5.889 Å), and no atom shifted by more than 0.004 Å within the cell.", "Formation energy: −1.858 eV per atom (−1.867).", "Volume: 24.28 Å³ per atom (24.47).", "Gap: 1.36 eV (1.62).", "Largest site moment: 0.70 μB (0.73).", "VASP's U acts within its atomic spheres, on other orbitals than our DFT code's, so the codes differ more than they would without a U. VASP's fitted energies for Ti and Cl were matched to our DFT code's results, so the formation energies agree partly by construction.", "The repeat ended in the magnetic order that it was started in.", "VASP can't search for the lowest filling of the d orbitals, so it was started from the one that our DFT code found, and kept that. Started from free atoms instead, it finds the same filling."], "run_times": {"this_calculation": ["The learned potential PET-OMat, finite-difference Hessian to precondition DFT's relaxation (8 atoms): 9 s on 4 vCPUs (AMD EPYC).", "VASP, r²SCAN+U+rVV10 relaxation (8 atoms, 252 k-points, spin-polarised, 4 steps): 9.2 min on 16 vCPUs (AMD EPYC).", "VASP, r²SCAN+U+rVV10 single point (8 atoms, 252 k-points, spin-polarised): 2.9 min on 16 vCPUs (Intel Xeon).", "VASP, r²SCAN+U+rVV10 single point with band energies (8 atoms, 252 k-points, bands at 165 k-points, spin-polarised): 8.3 min on 16 vCPUs (Intel Xeon).", "Together these used 5.5 vCPU-hours."]}}], "notes_on_the_results": {"notes": ["By their coarse meshes of k-points, the list's energies can be several meV off.", "The crystal lies 32 meV per atom above another structure of this formula, a measured one (COD 1535654) in space group C2/m.", "Spins are opposed in all of the Ti–Ti pairs at 2.94 Å. The spins form alternating (001) layers, 2.9 Å apart.", "This is the lowest state found from 14 collinear starts. The list's distances and energies, per Ti, are from rougher runs with fewer k-points, on one structure close to the final one. With the two compared states relaxed and with the full k-points, this state lies 187 meV per Ti below parallel spins. The order that is lowest in the list has no final run to set against this one, so the pattern of the opposed spins is in doubt.", "The electrons with a U may settle in several states, and this is the lowest that a search found in this cell."]}}